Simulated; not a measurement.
{"formula": "CaTiN2", "space_group": "P4/nmm", "property": "electronic permittivity and Born charges", "method": {"name": "HSE06 perturbation theory, with the ions held, on the structure from r²SCAN", "program": "dft", "known_error": "In our tests of HSE06 on 19 crystals without moments, the electronic permittivity was typically 2% from the measured one, and at worst 35% too low."}, "notes": ["The indices and the reflectance, at normal incidence, hold well below the gap and above the vibrations, and the polarisability is by Clausius and Mossotti's relation. A single permittivity is a mean over directions, and the single index and the reflectance follow from the mean electronic permittivity. The principal indices are listed lowest first, and the birefringence is their spread.", "Tensors have x along a and y in the plane of a and b, and a Born tensor is that of the atom at its site's listed position, with a row for each direction of the field. An element's sites are numbered in the structure's order.", "The structure's stability wasn't tested in HSE06.", "The remaining notes are on the crystal's structure and ground state.", "A measured crystal that otherwise matches it is reported with a distortion to a lower symmetry, which the calculated one lacks.", "The gap in r²SCAN is typically 20 to 30% too narrow, by our tests."], "caution": "Some of these results are doubtful; see the notes after them.", "structure": {"origin_choice": 2, "cell": {"a": 3.779, "c": 7.528}, "sites": [["Ca", "2c", 0.25, 0.25, 0.3501], ["Ti", "2c", 0.25, 0.25, 0.9076], ["N", "2a", 0.75, 0.25, 0], ["N", "2c", 0.25, 0.25, 0.6638]], "relaxed_in": "r²SCAN", "starting_structure": "a calculated one from the Alexandria database"}, "values": {"electronic_permittivity": 6.59, "refractive_index": 2.57, "principal_refractive_indices": [2.529, 2.586, 2.586], "birefringence": 0.058, "reflectance_below_the_gap": 0.193, "electronic_polarisability_Å3_per_formula_unit": 8.35, "electronic_permittivity_tensor": [[6.69, 0, 0], [0, 6.69, 0], [0, 0, 6.39]], "born_charges_e": [{"site": "Ca", "mean": 2.52, "tensor": [[2.31, 0, 0], [0, 2.31, 0], [0, 0, 2.96]]}, {"site": "Ti", "mean": 4.26, "tensor": [[4.64, 0, 0], [0, 4.64, 0], [0, 0, 3.5]]}, {"site": "N1", "mean": -3.83, "tensor": [[-4.89, 0, 0], [0, -4.89, 0], [0, 0, -1.69]]}, {"site": "N2", "mean": -2.96, "tensor": [[-2.06, 0, 0], [0, -2.06, 0], [0, 0, -4.77]]}]}, "ground_state": {"method": "r²SCAN", "program": "dft", "energy_above_hull_meV_per_atom": 0, "magnetic_order": "none"}, "notes_on_the_results": {"notes": ["Those differ slightly, which adds to the error of any difference between the runs, and can by itself fail a check.", "The field's k-mesh was a little too coarse. So HSE06's response is corrected by two thirds of the change that r²SCAN shows from that mesh to a converged one, since HSE06's electronic permittivity changed by about that share in our tests. Uncorrected, the mean electronic permittivity is 6.45.", "Where the gap without exact exchange is narrow or closed, as it is here, HSE06's electronic permittivity can be far off."]}, "run_times": {"this_property": ["HSE06 single point (8 atoms, 64 k-points): 6 s on 16 vCPUs (Intel Xeon).", "HSE06 DFPT permittivity and Born charges with their ground state (8 atoms, 64 k-points): 4.3 min on 16 vCPUs (AMD EPYC).", "r²SCAN DFPT permittivity and Born charges with their ground state (8 atoms, 64 k-points): 56 s on 4 vCPUs (Intel Xeon).", "r²SCAN DFPT permittivity and Born charges with their ground state (8 atoms, 192 k-points, further k-points of its own for the field's response): 16 s on 16 vCPUs (AMD EPYC).", "Together these used 78 vCPU-minutes."]}}